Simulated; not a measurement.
{"reaction": "[Co(NH₃)₆]³⁺ + e⁻ ⇌ [Co(NH₃)₆]²⁺", "what": "Reduction of Co(III) with 6 × ammonia, at a net charge of +3, to Co(II), with no proton", "ligand": {"name": "ammonia", "as_a_neutral_molecule": "NH₃", "SMILES_without_its_movable_protons,_and_with_its_donors_numbered": "[NH3:1]"}, "about": "An equilibrium in water at 25 °C and infinite dilution, of the sort that decides what wet etches, cleans and polishes dissolve and keep in solution. A complex here has one central atom, and is given in its lowest form found, with whatever number of bound waters that has. Ions and ligands are crossed to fill series, so many of these species would really precipitate, polymerise or react further, or form too slowly to be seen, and none of that is considered.", "series": ["Reduction of M(III) with 6 × ammonia, at a net charge of +3, to M(II), with no proton", "Reduction of Co(III) with 6 × L, at a net charge of +3, to Co(II), with no proton", "Reduction of Co(III) with n × ammonia, at a net charge of +3, to Co(II), with no proton", "Reduction of Co(III) with 6 × ammonia, at a net charge of q, to Co(II), with no proton"], "method": {"solvent": "There are two models of the water, both inside a continuum. The fuller one gives each solute 12 explicit outer waters, beyond any that are bound to its centre. The other has no outer waters. The continuum has no hydrogen bonds, and hydrates small or highly charged ions too weakly, so without outer waters a reaction that neutralises charge is often too favourable by many powers of ten.", "structures": "The learned potential OrbMol-v2, with a cheap continuum and corrections from DFT, searched the number of bound waters, the donors, the protons' places, the shape and the conformation. The lowest forms were then relaxed in B3LYP-D4 by PySCF, in C-PCM water with SMD's radii, with def2-SVP on H to F, def2-TZVP on heavier atoms (less the main groups' f functions), and diffuse functions on N, chalcogens and halogens. They were ranked by their free energy in ωB97M-V, the main method, less 8 kJ/mol for each bound water, which is our estimate of its gain from outer waters. The lowest was given outer waters, as were any close second and any likely form with one or two more bound waters, which may last only among outer ones. The lowest of those was then taken, by that method and the potential's vibrations, or by DFT's own where those were in doubt. It's used in every method. The model with no outer waters uses the form from which that cluster was begun, which needn't be its own lowest. Except under its clusters, a species is described below as it is with no outer waters.", "outer_waters": "The learned potential searched about 250 arrangements of the outer waters on that form, and B3LYP-D4 relaxed the whole of the likeliest cluster in which the solute keeps its protons and ligands. Its vibrations are from one-sided differences of DFT's forces, less the potential's estimate of their anharmonic error. A solute X has the chemical potential of X(H₂O)₁₂, less that of (H₂O)₁₂ at a twelfth of the liquid's concentration. One minimum so stands for the liquid's many arrangements. Bound waters may come off as it relaxes, which leaves more than 12 outer ones, and those further ones are subtracted at water's own chemical potential. The solute's conformation isn't searched again among the waters, so it may keep an inner hydrogen bond that they would really open. A free ligand, or an ion with only water's ligands, usually has the mean of two or three independent searches. Any CCSD(T) value with outer waters is ωB97M-V's, plus what CCSD(T) changes in the reaction without them, in which each proton is for this counted as H₃O⁺ less H₂O. There is none if a species has another form among the waters.", "free_energies": "All methods share the terms for nuclear motion: a rigid rotor with B3LYP-D4's unscaled harmonic vibrations, from differences of its forces, with Grimme's free-rotor entropy for modes under about 100 cm⁻¹. Small imaginary wavenumbers, which waters' nearly free turns often give, count as real. The terms include the spin's multiplicity and the symmetry number, which for a complex and its clusters is that of its donors on the nearest ideal polyhedron, halved if it's chiral and its ligand isn't. A linear complex has the whole molecule's, if that is larger. Other forms, conformers and orbital degeneracy aren't counted. Solutes are at 1 mol/L, and water is the pure liquid.", "stand_ins": "So it searched again, with a closed-shell element standing in for the centre, for the forms of [Co(NH₃)₆]³⁺. DFT relaxed both results with the real element, and the second was taken if it was clearly lower or a new form.", "energies": "Final energies are single points by PySCF, in the def2-TZVPD basis with density fitting, in SMD's continuum of water at 25 °C, with SMD18's radii for Br and I and at least 2 Å for each metal. Elements past Kr have def2's scalar-relativistic core potentials, and there is no other relativity, no spin–orbit coupling and no counterpoise correction. The second continuum is C-PCM, with 1.2 times the van der Waals radii (1.32 Å for H, and at least 2.4 Å for metals) and no surface tensions. The values in a vacuum are on the same structures. There most ions with two or more negative charges don't bind their last electrons, which only the basis holds in. Open shells are unrestricted. Several fillings of the centre's open shell were tried where its levels lie close. ", "water": "With outer waters, a water molecule's chemical potential is the step from (H₂O)₁₂ to (H₂O)₁₃, by the means of about 16 searches of each. Without them, it's that of one molecule in the continuum, at 55.34 mol/L.", "protons": "With outer waters, the proton's chemical potential is calculated, as the step from (H₂O)₁₂ to H⁺(H₂O)₁₂. Without them it isn't calculated: its hydration free energy is −1112.5 kJ/mol, which Tissandier and colleagues derived from measurements (as given by Kelly, Cramer and Truhlar, J. Phys. Chem. B 111, 408).", "electrons": "The electron is at the standard hydrogen electrode, with H₂ gas at 1 bar calculated in the same method.", "properties": "Charges, spins and Wiberg's bond orders are of ωB97M-V's orbitals in SMD, in intrinsic atomic orbitals that are built on the free atoms' Hartree–Fock orbitals. The frontier levels are that calculation's too, where the lowest empty one is often a diffuse state, and the dipole is about the centre of mass.", "tests": "Of 464 species that were searched again with twice the starts, 13 came out over 14 kJ/mol lower with outer waters, which is 2.5 powers of ten in a constant, and 13 as much higher. The largest fall was 25 kJ/mol. Of 925 searches of outer waters on ions that had several, 1 ended over 25 kJ/mol above their middle one, or the lower of two. Such a stray is left out, but wouldn't be noticed in a complex with a ligand, which nearly always has only one. In 189 reactions with no outer waters, ωB97M-V/def2-QZVPPD was 2.9 kJ/mol from the main method on average (4.2% of their free energies' mean size). In 189 reactions with no outer waters, ωB97M-V by Psi4 was 0.9 kJ/mol from the main method on average (1.3% of their free energies' mean size).", "runs": "The runs below include those on rival forms, whose warnings needn't apply to the forms that are used."}, "doubts": ["Some of these results are doubtful; see the notes after them."], "results": [{"model": "with 12 outer waters", "equation": "[Co(NH₃)₆]³⁺ + e⁻ ⇌ [Co(NH₃)₆]²⁺", "known_error": "Against 76 potentials that were measured, or follow from measured constants, ωB97M-V's values with 12 outer waters were 0.20 V off on average (34% of their mean size), with a mean error of +0.12. The other methods' average misses were: PBE0-D3(BJ) 0.19, r²SCAN-D4 0.31, CCSD(T) 0.08 (on 12). Between like-charged cases that differ only in the ion or the ligand, the 104 changes were off by 35% of their measured mean size, and 96% of the 83 of 0.2 V or more had the right sign. Within one oxidation state, the 46 changes were off by 14% of their measured mean size, and 100% of the 35 of 0.2 V or more had the right sign. The check of ωB97M-V, whose marks were 0.3 V, 50% and 85%, was passed. For the 11 with this case's charges, the mean error was +0.10, with a standard deviation of 0.11. For the 7 with this ion, the mean error was +0.07, with a standard deviation of 0.13. For the 5 with this ligand, the mean error was +0.09, with a standard deviation of 0.03.", "scatter": "Independent searches of one solute's outer waters scatter by about 6 kJ/mol, which here is a standard deviation of about 0.08 in the value.", "standard potential against the hydrogen electrode, in V": {"ωB97M-V": 0.2, "PBE0-D3(BJ)": 0.34, "r²SCAN-D4": -0.47}, "agreement": "The 3 methods differ in sign, and span 0.81, or 405% of ωB97M-V's value. They share the structures and the model of the water, whose errors aren't in that spread."}, {"model": "with no outer waters", "equation": "[Co(NH₃)₆]³⁺ + e⁻ ⇌ [Co(NH₃)₆]²⁺", "known_error": "Against 76 potentials that were measured, or follow from measured constants, ωB97M-V's values with no outer waters were 0.47 V off on average (83% of their mean size), with a mean error of +0.43. The other methods' average misses were: PBE0-D3(BJ) 0.36, r²SCAN-D4 0.27, LC-ωPBE-D3(BJ) 0.44, CCSD(T) 0.29 (on 12). Between like-charged cases that differ only in the ion or the ligand, the 104 changes were off by 29% of their measured mean size, and 99% of the 83 of 0.2 V or more had the right sign. Within one oxidation state, the 46 changes were off by 18% of their measured mean size, and 100% of the 35 of 0.2 V or more had the right sign. The check of ωB97M-V, whose marks were 0.3 V, 50% and 85%, was missed. For the 11 with this case's charges, the mean error was +0.71, with a standard deviation of 0.29. For the 7 with this ion, the mean error was +0.54, with a standard deviation of 0.31. For the 5 with this ligand, the mean error was +0.44, with a standard deviation of 0.12.", "standard potential against the hydrogen electrode, in V": {"ωB97M-V": 0.59, "PBE0-D3(BJ)": 0.5, "r²SCAN-D4": -0.29, "LC-ωPBE-D3(BJ)": 0.22}, "agreement": "The 4 methods differ in sign, and span 0.88, or 149% of ωB97M-V's value. They share the structures and the model of the water, whose errors aren't in that spread.", "in_another_continuum": {"ωB97M-V in C-PCM": 0.85}}], "free_energy's_parts_kJ_per_mol, with H₂ as the reductant": {"ωB97M-V energy in a vacuum": 60.3, "ωB97M-V SMD solvation": 1068.2, "the protons' cited hydration": -1112.5, "B3LYP-D4 nuclear motion, with spin and symmetry": -73.2, "total with no outer waters": -57.2, "ωB97M-V change to the model with outer waters": 38.0, "total with 12 outer waters": -19.2}, "species": [{"species": "[Co(NH₃)₆]³⁺", "spin": "singlet", "spins_tried": ["singlet", "quintet"], "coordination_number": 6, "shape": "octahedral", "bonds_to_the_centre": [{"donor": "NH₃", "B3LYP-D4_lengths_Å": [1.976, 1.976, 1.976, 1.977, 1.977, 1.978], "ωB97M-V_bond_orders": [0.4, 0.4, 0.4, 0.4, 0.4, 0.4]}], "ωB97M-V_charges_e": {"Co": 1.31, "NH₃, on average": 0.28}, "most_positive_proton": {"on": "N", "ωB97M-V_charge_e": 0.35, "B3LYP-D4_bond_length_Å": 1.025}, "ωB97M-V_levels_eV": {"highest filled": -12.407, "lowest empty": 0.176}, "ωB97M-V_dipole_D": 0.03, "ωB97M-V_SMD_solvation_energy_kJ_per_mol": -1845.1, "B3LYP-D4_zero_point_energy_kJ_per_mol": 630.7, "symmetry_number": 24, "searched": {"relaxations by the learned potential": 1584, "constitutions ranked by DFT": 7, "forms that DFT began to relax": 18}, "B3LYP-D4_harmonic_wavenumbers_cm⁻¹": "64i 45i 49 81 94 116 221 232 236 281 283 298 312 315 322 430 431 476 479 479 481 716 720 729 779 781 788 804 805 808 819 832 835 1314 1318 1332 1338 1339 1368 1582 1584 1585 1588 1590 1592 1597 1601 1602 1607 1617 1619 3436 3438 3438 3439 3440 3443 3538 3539 3539 3539 3540 3540 3543 3543 3544 3545 3546 3546", "B3LYP-D4_atoms_Å": "Co 0.000 0.000 0.000; N -0.434 1.714 0.882; H -1.213 1.612 1.540; H -0.714 2.444 0.220; H 0.345 2.099 1.425; N 1.939 0.254 0.285; H 2.316 -0.339 1.030; H 2.191 1.218 0.528; H 2.473 0.026 -0.560; N 0.192 0.951 -1.721; H 0.748 1.806 -1.616; H 0.660 0.394 -2.442; H -0.707 1.243 -2.119; N -0.142 -0.876 1.766; H -1.108 -0.953 2.100; H 0.367 -0.353 2.485; H 0.244 -1.826 1.777; N -1.919 -0.286 -0.373; H -2.072 -0.585 -1.342; H -2.339 -1.011 0.217; H -2.485 0.558 -0.241; N 0.360 -1.753 -0.842; H -0.285 -2.472 -0.499; H 1.305 -2.102 -0.654; H 0.254 -1.738 -1.862", "its_clusters_with_outer_waters": [{"hydrogen_bonds_given_to_the_outer_waters": 10, "hydrogen_bonds_taken_from_them": 0, "ωB97M-V_charge_on_them_e": 0.36, "B3LYP-D4_bonds_to_the_centre_Å": {"NH₃": [1.974, 1.975, 1.975, 1.977, 1.978, 1.981]}, "ωB97M-V_chemical_potential_less_that_with_no_outer_waters_kJ_per_mol": -4.4}], "the_first_cluster's_B3LYP-D4_atoms_Å": "Co 0.000 0.000 0.000; N -0.400 1.418 1.324; H -1.235 1.207 1.876; H -0.542 2.353 0.920; H 0.375 1.497 1.992; N 1.829 0.718 -0.198; H 2.484 0.303 0.464; H 1.876 1.737 -0.059; H 2.216 0.533 -1.125; N -0.559 1.129 -1.521; H -0.635 2.119 -1.283; H 0.115 1.064 -2.297; H -1.468 0.853 -1.901; N 0.580 -1.136 1.510; H -0.208 -1.426 2.102; H 1.223 -0.611 2.114; H 1.073 -1.981 1.213; N -1.851 -0.671 0.195; H -2.026 -1.525 -0.349; H -2.067 -0.898 1.175; H -2.541 0.023 -0.103; N 0.462 -1.440 -1.270; H -0.246 -2.184 -1.308; H 1.360 -1.870 -1.007; H 0.580 -1.091 -2.225; O 3.210 -2.224 -0.400; H 3.629 -3.098 -0.414; H 3.526 -1.790 0.432; O 1.765 3.493 -2.773; H 1.954 3.494 -1.808; H 1.753 2.548 -3.044; O 1.558 0.812 -3.591; H 2.312 0.225 -3.333; H 1.451 0.706 -4.547; O 2.259 0.958 5.707; H 1.402 0.697 6.080; H 2.896 0.349 6.114; O 4.067 -0.994 1.902; H 3.506 -0.310 2.341; H 4.937 -0.580 1.799; O -0.784 4.460 -2.496; H 0.112 4.079 -2.686; H -1.412 3.851 -2.913; O -0.675 4.232 0.217; H -1.043 5.003 0.674; H -0.825 4.386 -0.751; O 3.611 -0.755 -2.700; H 4.448 -0.276 -2.607; H 3.515 -1.275 -1.866; O 2.322 0.882 2.968; H 2.303 0.920 3.956; H 2.617 1.759 2.679; O -1.956 -1.460 3.089; H -2.425 -2.262 3.365; H -2.113 -0.821 3.802; O 1.979 3.639 0.020; H 1.068 3.973 0.210; H 2.591 4.253 0.452; O -1.910 -3.287 -1.283; H -2.366 -3.491 -2.114; H -1.982 -4.097 -0.754"}, {"species": "[Co(NH₃)₆]²⁺", "spin": "quartet", "spins_tried": ["quartet", "doublet"], "ωB97M-V_⟨S²⟩": 3.756, "coordination_number": 6, "shape": "octahedral", "bonds_to_the_centre": [{"donor": "NH₃", "B3LYP-D4_lengths_Å": [2.202, 2.202, 2.203, 2.204, 2.204, 2.205], "ωB97M-V_bond_orders": [0.18, 0.18, 0.18, 0.18, 0.18, 0.18]}], "ωB97M-V_charges_e": {"Co": 1.36, "NH₃, on average": 0.11}, "ωB97M-V_spin_on_the_centre": 2.76, "most_positive_proton": {"on": "N", "ωB97M-V_charge_e": 0.324, "B3LYP-D4_bond_length_Å": 1.023}, "ωB97M-V_levels_eV": {"highest filled": -9.074, "lowest empty": 0.779}, "ωB97M-V_dipole_D": 0.04, "ωB97M-V_SMD_solvation_energy_kJ_per_mol": -777.0, "B3LYP-D4_zero_point_energy_kJ_per_mol": 593.6, "B3LYP-D4_symmetric_stretch_of_the_bonds_to_the_centre_cm⁻¹": 336, "symmetry_number": 24, "searched": {"relaxations by the learned potential": 1584, "constitutions ranked by DFT": 7, "forms that DFT began to relax": 14}, "other_forms": [{"form": "[Co(NH₃)₆]²⁺", "spin": "doublet", "shape": "octahedral", "donors": {"NH₃": 6}, "free_energy_above_it_with_no_outer_waters_kJ_per_mol": {"ωB97M-V": 40.9, "PBE0-D3(BJ)": 50.9, "r²SCAN-D4": 22.2, "LC-ωPBE-D3(BJ)": 27.6}}], "B3LYP-D4_harmonic_wavenumbers_cm⁻¹": "48i 46i 32i 12i 19 58 108 111 138 144 155 166 171 178 180 240 242 304 312 314 336 455 457 459 497 503 523 531 551 554 558 563 572 1171 1172 1174 1178 1183 1190 1587 1589 1590 1591 1591 1592 1593 1595 1596 1598 1599 1600 3451 3452 3452 3452 3452 3454 3564 3565 3565 3566 3566 3567 3568 3568 3568 3569 3569 3569", "B3LYP-D4_atoms_Å": "Co 0.000 0.000 0.000; N 0.278 -1.612 -1.475; H -0.332 -2.416 -1.310; H 1.234 -1.973 -1.500; H 0.071 -1.286 -2.423; N -1.161 -1.358 1.292; H -2.011 -0.916 1.652; H -1.461 -2.202 0.799; H -0.633 -1.675 2.108; N 1.159 1.382 -1.269; H 1.808 0.896 -1.892; H 1.727 2.019 -0.704; H 0.574 1.973 -1.864; N -1.882 0.553 -1.004; H -2.328 1.375 -0.591; H -1.737 0.772 -1.993; H -2.575 -0.199 -0.975; N 1.893 -0.552 0.984; H 1.746 -0.973 1.905; H 2.435 -1.231 0.444; H 2.505 0.254 1.132; N -0.274 1.611 1.476; H -0.172 1.260 2.432; H 0.407 2.367 1.374; H -1.199 2.045 1.428", "forms_compared_with_outer_waters": {"about": "Each is from its own search, and as DFT left it. Their free energies are by ωB97M-V and the learned potential's vibrations, and are unsure by about 10 kJ/mol. ", "forms": [{"form": "[Co(NH₃)₆]²⁺", "spin": "quartet", "shape": "octahedral", "donors": {"NH₃": 6}, "free_energy_kJ_per_mol": 0}, {"form": "[Co(NH₃)₆]²⁺", "spin": "doublet", "shape": "octahedral", "donors": {"NH₃": 6}, "free_energy_kJ_per_mol": 13}]}, "its_clusters_with_outer_waters": [{"hydrogen_bonds_given_to_the_outer_waters": 6, "hydrogen_bonds_taken_from_them": 0, "ωB97M-V_charge_on_them_e": 0.17, "B3LYP-D4_bonds_to_the_centre_Å": {"NH₃": [2.193, 2.196, 2.204, 2.205, 2.206, 2.213]}, "ωB97M-V_chemical_potential_less_that_with_no_outer_waters_kJ_per_mol": 26.5}], "the_first_cluster's_B3LYP-D4_atoms_Å": "Co 0.000 0.000 0.000; N -0.436 -1.817 -1.168; H -0.575 -2.649 -0.592; H 0.344 -2.027 -1.797; H -1.269 -1.723 -1.752; N -0.915 -0.970 1.756; H -0.957 -0.369 2.582; H -1.869 -1.292 1.581; H -0.366 -1.796 2.013; N 0.871 0.938 -1.781; H 1.760 0.513 -2.048; H 1.061 1.933 -1.653; H 0.241 0.846 -2.582; N -1.952 0.815 -0.648; H -2.075 1.809 -0.440; H -2.027 0.714 -1.665; H -2.755 0.331 -0.240; N 1.955 -0.819 0.576; H 1.880 -1.497 1.337; H 2.384 -1.315 -0.206; H 2.628 -0.103 0.855; N 0.441 1.800 1.197; H 0.914 1.572 2.074; H 1.053 2.451 0.693; H -0.401 2.321 1.450; O 4.177 -0.216 -2.259; H 3.890 0.346 -3.018; H 3.580 -0.999 -2.277; O 0.886 -3.507 1.966; H 1.395 -3.770 1.166; H 1.239 -4.054 2.704; O 2.507 3.446 -0.514; H 3.152 2.715 -0.325; H 2.853 4.221 -0.047; O 4.151 1.342 -0.048; H 4.170 0.756 -0.851; H 5.076 1.582 0.115; O 2.609 3.803 -3.231; H 1.726 4.085 -3.513; H 2.546 3.705 -2.247; O 2.042 -4.244 -0.486; H 1.227 -4.722 -0.796; H 2.730 -4.922 -0.415; O 3.358 1.413 -4.344; H 3.049 2.269 -3.954; H 2.565 1.022 -4.742; O 2.425 -2.376 -2.463; H 2.634 -2.849 -3.282; H 2.364 -3.078 -1.770; O -1.526 -4.443 1.074; H -0.699 -4.066 1.470; H -2.122 -3.687 0.965; O 1.855 -5.061 4.061; H 2.318 -4.546 4.741; H 1.143 -5.512 4.543; O -0.316 -5.394 -1.195; H -0.680 -4.962 -1.983; H -0.855 -5.049 -0.440; O -1.491 0.302 -3.710; H -1.439 -0.643 -3.921; H -1.896 0.702 -4.495"}], "notes_on_the_results": {"doubts": ["[Co(NH₃)₆]²⁺: In a cluster with outer waters: It has an imaginary wavenumber of 101i cm⁻¹, which was counted as real, so it may not be a minimum."]}, "run_times": ["a search by a learned potential (OrbMol-v2, with a cheap continuum), with single points by B3LYP-D4 in C-PCM water in PySCF, 7 runs (25 to 28 atoms): 165 to 364 s each on 16 vCPUs (AMD EPYC, Intel Xeon).", "relaxation of the likeliest forms by B3LYP-D4 in C-PCM water, in PySCF, 8 runs (25 atoms): 224 to 748 s each on 8 vCPUs (AMD EPYC, Intel Xeon).", "a search by a learned potential (OrbMol-v2, with a cheap continuum), with single points and forces by B3LYP-D4 in C-PCM water in PySCF, 4 runs (25 to 28 atoms): 209 to 315 s each on 16 vCPUs (AMD EPYC).", "a search by a learned potential (OrbMol-v2, with a cheap continuum and a closed-shell stand-in for the centre), with single points and forces by B3LYP-D4 in C-PCM water in PySCF (25 atoms): 241 s on 16 vCPUs (AMD EPYC).", "a search by a learned potential (OrbMol-v2, with a cheap continuum), with single points by B3LYP-D4 in C-PCM water in PySCF (3 atoms): 18 s on 8 vCPUs (AMD EPYC).", "relaxation of the likeliest forms by B3LYP-D4 in C-PCM water, in PySCF (3 atoms): 17 s on 4 vCPUs (AMD EPYC).", "vibrations by B3LYP-D4 in C-PCM water, in PySCF, 2 runs (2 to 3 atoms): 5 to 7 s each on 4 vCPUs (AMD EPYC).", "def2-TZVPD single points in PySCF, in four functionals in SMD water, and in ωB97M-V also in C-PCM and a vacuum, 12 runs (2 to 25 atoms): 5 to 935 s each on 4 vCPUs (AMD EPYC, Intel Xeon).", "vibrations by B3LYP-D4 in C-PCM water, in PySCF, 3 runs (25 atoms): 465 to 715 s each on 16 vCPUs (AMD EPYC, Intel Xeon).", "a search of outer waters by a learned potential (OrbMol-v2, with a cheap continuum), 3 runs (61 atoms): 1,063 to 1,469 s each on 32 vCPUs (AMD EPYC).", "relaxation with outer waters by B3LYP-D4 in C-PCM water, in PySCF, 3 runs (61 atoms): 1,354 to 3,144 s each on 16 vCPUs (AMD EPYC).", "vibrations with outer waters by B3LYP-D4 in C-PCM water, in PySCF, 7 runs (61 atoms): 1,654 to 2,455 s each on 32 vCPUs (AMD EPYC, Intel Xeon).", "def2-TZVPD single points in PySCF, in three functionals in SMD water, 3 runs (61 atoms): 1,433 to 2,108 s each on 16 vCPUs (AMD EPYC, Intel Xeon).", "relaxation by B3LYP-D4 in C-PCM water, in PySCF (2 atoms): 17 s on 4 vCPUs (AMD EPYC)."]}